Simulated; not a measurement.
{"formula": "NiZnP", "space_group": "F-43m", "property": "Bader charges", "method": {"name": "r²SCAN, with Bader's analysis of the density", "program": "our DFT code", "known_error": "In our tests on over 100 crystals, our DFT code's and VASP's mean charges of an element differed by 0.01 e in the median, and by about 0.3 e at most, in perchlorates, where our DFT code's match a calculation with all the electrons."}, "notes": ["A Bader charge is not an oxidation state: in a salt it's usually smaller, and in an alloy it also counts how the atoms share the space.", "Our own script averages the atoms' charges, and gives any maximum of the density on a bond between two like atoms of a non-metal or metalloid to those atoms.", "Electrons between the atoms, as in an electride, count as an atom's unless the density has a maximum there."], "structure": {"cell": {"a": 5.442}, "sites": [["Ni", "4a", 0, 0, 0], ["Zn", "4c", 0.25, 0.25, 0.25], ["P", "4d", 0.75, 0.75, 0.75]], "relaxed_in": "r²SCAN", "starting_structure": "a calculated one from the Alexandria database"}, "values": {"mean_charges_e": {"Ni": -0.08, "Zn": 0.62, "P": -0.54}, "mean_basin_volumes_Å3": {"Ni": 11.3, "Zn": 11.3, "P": 17.8}}, "ground_state": {"method": "r²SCAN", "program": "our DFT code", "energy_above_hull_meV_per_atom": 88, "magnetic_order": "none"}, "run_times": {"this_property": ["Our DFT code, r²SCAN single point with Bader charges (3 atoms, 17×17×17 k-mesh): 8 s on 4 vCPUs (Intel Xeon)."]}}